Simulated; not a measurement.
{"formula": "K3CeDy3S8", "space_group": "R-3m", "property": "relaxed structure and formation energy", "method": {"name": "r²SCAN+rVV10", "program": "our DFT code", "known_error": "On compounds with a large volume per atom in our tests, it missed measured formation enthalpies by 0.06 eV per atom and volumes by 1.7% on average. Its competing phases and elements may have used any of our builds. Put on one zero, their energies agreed within 0.13 meV per atom in nine of ten, but about one magnetic run in fifty ended in another state."}, "notes": ["A learned potential took the relaxation's first steps, and DFT finished it. No distortion of lower symmetry was looked for, except any that an order of spins or orbitals brings, so the crystal may be unstable against one.", "The hull is built from a list of measured and predicted phases of these elements, in the same method. Most of those were relaxed by a learned potential and then loosely by DFT, which in a few left the potential's cell as it was.", "A label such as S1 counts that element's sites, in the structure's order.", "The formation energy is relative to bcc K, fcc Ce, hcp Dy (taken without spin, though weak 5d moments would lower that metal by about 20 meV per atom in r²SCAN with 4f frozen) and orthorhombic S₈.", "Our list of phases has no other structure of this formula, so none was compared.", "Dy is calculated as trivalent, with its 4f electrons held in the core, so their moment and levels are left out. Its PAW file is pslibrary's, regenerated with an added f projector that was set by agreement with VASP.", "Holding 4f in the core leaves false steps in formation energy from one lanthanide to the next. The energy above the hull mostly cancels these steps. r²SCAN leaves the 4f electron of trivalent Ce at the Fermi level, which can make an insulator a metal. A partly filled 4f shell has several states in r²SCAN, and a calculation can end in one that is up to 0.1 eV per atom above the lowest. A frozen 4f shell overstates the lanthanides' contraction. In our r²SCAN tests against measured cells, insulators' volumes were typically 2% too large with Pr or Nd and 1 to 2% too small with Dy to Tm, against 0.5% too large with Y, La or Lu.", "The gap in r²SCAN+rVV10 is typically 20 to 30% too narrow, by our tests."], "caution": "Some of these results are doubtful; see the notes after them.", "structure": {"cell": {"a": 8.018, "c": 22.004}, "sites": [["K", "9d", 0.5, 0, 0.5], ["Ce", "3a", 0, 0, 0], ["Dy", "9e", 0.5, 0, 0], ["S", "6c", 0, 0, 0.2658], ["S", "18h", 0.1659, 0.8341, 0.0666]], "relaxed_in": "r²SCAN+rVV10", "before_relaxation": {"source": "a calculated one from the Alexandria database", "space_group": "R-3m", "cell": {"a": 8.084, "c": 22.395}, "sites": [["K", "9d", 0.5, 0, 0.5], ["Ce", "3a", 0, 0, 0], ["Dy", "9e", 0.5, 0, 0], ["S", "6c", 0, 0, 0.2666], ["S", "18h", 0.1657, 0.8343, 0.0653]]}}, "values": {"formation_energy_eV_per_atom": -2.15, "energy_above_hull_meV_per_atom": 31, "band_gap_eV": 1.46, "gap_is_direct": true, "least_direct_gap_eV": 1.46, "density_g_per_cm3": 4.07, "volume_Å3_per_atom": 27.22, "magnetic_order_without_the_4f_moments_of_Dy": "none", "dimensions_of_bonding": 3, "is_polar": false, "nearest_neighbours_Å": {"Ce–S": 2.73, "Dy–S": 2.74, "K–S": 3.18}, "neighbours": {"K": "6 S (2 at 3.18 and 4 at 3.19 Å) [KS₆ octahedron, angles 77 to 103°]", "Ce": "6 S at 2.73 Å [CeS₆ octahedron, angles 86 to 94°]", "Dy": "6 S (4 at 2.74 and 2 at 2.75 Å) [DyS₆ octahedron, angles 86 to 94°]", "S1": "3 Dy at 2.75 Å and 3 K at 3.18 Å", "S2": "1 Ce at 2.73 Å, 2 Dy at 2.74 Å and 2 K at 3.19 Å"}, "lowest_mixture_of_other_formulas": [{"formula": "KDyS2", "space_group": "R-3m", "share_of_atoms": 0.764, "formation_energy_eV_per_atom": -2.206, "structure_is_from": "the Materials Project"}, {"formula": "Ce3S5", "space_group": "Pnma", "share_of_atoms": 0.13, "formation_energy_eV_per_atom": -2.321, "structure_is_by_analogy": true}, {"formula": "KCe2S6", "space_group": "Immm", "share_of_atoms": 0.08, "formation_energy_eV_per_atom": -1.72, "structure_is_by_analogy": true}, {"formula": "Dy6S11", "space_group": "P1", "share_of_atoms": 0.025, "formation_energy_eV_per_atom": -2.178, "structure_is_by_analogy": true}], "energy_above_that_mixture_meV_per_atom": 31}, "notes_on_the_results": {"notes": ["Through its 6 S, Ce shares edges with 6 Dy. Through its 6 S, Dy shares edges with 2 Ce and 4 Dy. That count leaves out K.", "No moments survive from a start with parallel spins.", "The band gap is direct, at Γ. The conduction bands are as low at the zone-boundary point k = (0, 0.5, 1), to within 0.01 eV. Here k is in the reciprocal axes of the conventional cell.", "Its Ce comes out tetravalent, with no moment, which is doubtful in a compound without N, O, F or Cl: in our tests Ce was trivalent in all 30 such compounds that had a gap and a measured structure, though most of their formulas ask for that. So the real crystal, if it exists, may have moments on Ce, and then a narrower gap or none, whatever the method's usual error."]}, "run_times": {"relaxation_and_ground_state": ["The learned potential PET-OMat, first guess at the structure, which DFT may not use (15 atoms): 8 s on 4 vCPUs (AMD EPYC).", "Our DFT code, r²SCAN+rVV10 single point, 2 runs (15 atoms): 28 s (25 k-points, spin-polarised) and 38 s (100 k-points) on 4 vCPUs (Intel Xeon).", "Our DFT code, r²SCAN+rVV10 relaxation (15 atoms, 25 k-points, 5 steps): 21 s on 4 vCPUs (Intel Xeon).", "Our DFT code, r²SCAN+rVV10 single point with band energies (15 atoms, 25 k-points, bands at 36 k-points): 5 s on 16 vCPUs (AMD EPYC).", "Our DFT code, r²SCAN+rVV10 single point with band energies (15 atoms, 25 k-points, bands at 19 k-points): 15 s on 4 vCPUs (Intel Xeon).", "Together these used 8.7 vCPU-minutes."]}}